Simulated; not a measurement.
{"material": "amorphous SiO₂", "defect": "interstitial Co", "method": "These results are calculated by density functional theory, in the hybrid HSE06 unless a key names another functional. The film is modelled by 6 periodic cells, with no surface, which were chosen from 12 for a low energy, a wide gap and few dangling bonds. First the learned potential PET-MAD-S 1.6 quenched them from the melt at about 80 K/ps, with springs to keep hot anions from pairing. r²SCAN then aged each by keeping whichever of over 100 local disturbances lowered it, and r²SCAN+rVV10 relaxed it to zero stress. Plain r²SCAN then relaxed its atoms once more. Each site is a random hollow of a cell. The film only relaxes about the defect, and isn't melted or annealed with it, so an impurity that was there during growth may be bonded otherwise. The search can move the defect by a bond or more, and to another place at each charge. Our plane-wave PAW DFT code relaxed each charge at fixed volume and spin, first in r²SCAN (500 eV) from distorted starts and from the neighbouring charges' structures, and then in HSE06 (450 eV) from the best of those, at the k-point (¼, ¼, ¼), with Γ too for the band edges. Spin–orbit coupling and zero-point motion are left out. Charged cells have Kumagai and Oba's correction, and vertical levels that of Gake et al., both in our own code, with the film's dielectric constants from perturbation theory in r²SCAN, at Γ in one to three of its cells.", "known_error": "In our tests, mostly on vacancies, H and main-group guests in oxides and nitrides, a site's thermodynamic level in HSE06 moved by 0.05 eV in VASP at the same structures (root mean square), by 0.2 in a cell four times as large, and by 0.2 with 60% more starts, which moved a mean of six sites by 0.1. Most hardly moved, and a few by 1 eV or more. Those starts moved HSE06's vertical levels by 0.4 eV, and formation energies in both HSE06 and r²SCAN by 0.2, apart from two sites in Si₃N₄. Where we compared them, HSE06's gaps of such cells lay from about 1.5 eV under measured ones (SiO₂ and AlN) to about 1 over (Nb₂O₅), so whether a level near an edge is in a real film's gap isn't settled.", "check_against_measurements": "In HSE06, eleven vertical levels in amorphous oxides were 0.9 eV from measured absorption, photoemission and detrapping energies (root mean square), which misses our bar of 0.6, though an absorption also has the attraction that these leave out. The error in a change was 1.2 eV, against 2.1 for predicting none. HSE06's thermodynamic levels in two silicate glasses failed against redox potentials in melts: under 80% of pairs were in order, and changes were worse than predicting none. A melt compensates each charge and these cells don't, and the errors follow the defect's charge, by about 1 eV for each unit.", "warnings": ["Some of these results are doubtful; see the notes after them."], "definitions": "A level is the Fermi level at which two relaxed charges are equal in energy, whatever barrier lies between them. A vertical level keeps the atoms of its first charge, and has no attraction between electron and hole. Each method's edges are its own highest filled and lowest empty levels of the same cell with nothing added. They can be tail states, and they and the film's own traps can lie on the miscoordinated atoms that a fast quench leaves. U is the level at which a charge gains an electron less that at which it loses one. It is given only at sites where every carrier is on or beside the defect, and the spin on the Co changes in both steps with no bond between anions made or broken, so its mean needn't be the difference of the mean levels. A carrier counts as spread if under about half of it lies in a sphere of 15 atoms' volume. So small a cell can't hold a shallow, hydrogen-like state. A state with no unpaired electron is spin-restricted. Each method has its own state of each charge, which is the lowest that it found, except that one with a spread carrier has to be 0.7 eV lower to count, and one with a carrier trapped elsewhere 0.5 eV. Charges that weren't tried can be lower, as the film itself can trap further carriers. A bond is any contact within 0.45 Å of the covalent radii's sum that no third atom bridges at over 80°. Formation energies have the Fermi level at the method's own valence edge, and exchange atoms with fcc Co. They leave out what the glass itself gained, where undoing the defect shows a gain. If the Co held all the change, its formal valence would be the charge. An atom's spin or share is that in its Voronoi cell.", "charges_tried": ["+2", "+1", "0"], "charges_left_out_as_too_large_for_the_cell": ["+4", "+3"], "site": "5 of 6", "place_angstrom": [6.32, 8.65, 6.77], "the_host_cells_atoms_by_number_of_bonds_in_r2scan": {"O": {"2": 72}, "Si": {"4": 36}}, "structure_before_relaxing_made_from_the_r2scan_host": {"lattice_angstrom": [[11.877, -0.06, -0.297], [-0.068, 11.385, -0.465], [-0.317, -0.476, 11.243]], "positions_angstrom": {"O1": [5.76, 6.25, 10.24], "O2": [6.48, -0.36, 7.38], "O3": [9.84, 4.15, 0.96], "O4": [4.8, 6.81, 7.69], "O5": [5.25, 3.54, -0.12], "O6": [11.4, 9.49, 7.95], "O7": [1.22, 1.02, 10.57], "O8": [0.94, 4.47, 8.99], "O9": [3.06, 2.71, 9.34], "O10": [4.76, 6.53, 3.7], "O11": [6.75, 5.13, 1.15], "O12": [8.39, 1.08, 6.36], "O13": [3.46, 5.29, 9.33], "O14": [11.2, 0.19, 5.59], "O15": [4.84, 10.05, 8.8], "O16": [8.43, 9.53, -0.23], "O17": [0.31, 7.93, 6.27], "O18": [10.52, 5.15, 7.31], "O19": [1.69, 4.62, 3.09], "O20": [1.73, 10.85, 5.32], "O21": [11.64, 9.66, 3.37], "O22": [7.74, 4.56, 10.16], "O23": [7.79, 10.16, 4.8], "O24": [3.38, 1.71, 6.04], "O25": [1.14, 8.69, 1.66], "O26": [3.09, -0.08, 7.99], "O27": [7.16, 10.96, 9.42], "O28": [11.54, 10.78, 1.01], "O29": [11.13, 3.67, 3.34], "O30": [5.88, 9.14, 3.41], "O31": [1.48, 3.14, 5.09], "O32": [8.21, 7.13, 0.59], "O33": [2.55, 6.49, 1.58], "O34": [5.38, 1.32, 9.15], "O35": [4.0, 4.14, 4.92], "O36": [0.9, 0.68, 3.74], "O37": [10.39, 8.42, 1.27], "O38": [9.08, 2.22, 2.79], "O39": [0.43, 2.06, 1.6], "O40": [10.5, 5.2, 9.89], "O41": [5.85, 4.47, 8.34], "O42": [8.43, 3.48, 5.41], "O43": [0.14, 6.98, 8.76], "O44": [8.76, 6.06, 5.4], "O45": [2.18, 11.55, 1.0], "O46": [9.72, 10.61, 9.69], "O47": [0.37, 5.49, 5.24], "O48": [2.37, 10.06, 9.78], "O49": [11.27, 2.87, 10.47], "O50": [2.61, 6.65, 6.09], "O51": [4.87, 4.12, 2.52], "O52": [2.78, 4.05, 7.15], "O53": [8.74, 4.79, 3.16], "O54": [9.83, 7.63, 7.18], "O55": [2.08, 3.88, 0.6], "O56": [8.58, 0.67, 0.89], "O57": [3.46, 8.61, 2.96], "O58": [8.94, 10.24, 7.17], "O59": [8.21, 9.15, 2.38], "O60": [2.93, 8.65, 7.65], "O61": [7.23, 0.16, 3.11], "O62": [4.5, 8.36, 5.51], "O63": [6.49, 4.88, 4.53], "O64": [12.04, 5.45, 0.88], "O65": [10.86, 0.6, 8.24], "O66": [10.53, 2.55, 6.63], "O67": [8.22, 3.13, 7.99], "O68": [8.02, 5.79, 7.86], "O69": [1.38, 7.4, 3.87], "O70": [1.12, 1.52, 7.31], "O71": [4.06, 1.26, -0.15], "O72": [6.72, 2.42, 1.75], "Si73": [2.38, 0.64, 6.76], "Si74": [1.17, 6.89, 5.38], "Si75": [8.08, 4.83, 4.62], "Si76": [5.0, 4.93, 3.92], "Si77": [8.91, 2.57, 6.63], "Si78": [0.38, 11.02, 4.43], "Si79": [1.68, 5.13, 1.58], "Si80": [2.34, -0.01, 11.17], "Si81": [4.96, 5.73, 8.9], "Si82": [11.41, 1.22, 6.86], "Si83": [0.97, 2.71, 0.21], "Si84": [2.16, 7.78, 2.51], "Si85": [0.64, 4.23, 4.26], "Si86": [2.52, 4.12, 8.73], "Si87": [3.27, 9.99, 8.44], "Si88": [7.87, 1.35, 2.16], "Si89": [11.62, 9.34, 1.76], "Si90": [11.41, 7.98, 7.39], "Si91": [5.91, 3.77, 1.33], "Si92": [10.19, 10.55, 8.15], "Si93": [8.62, 11.03, -0.79], "Si94": [7.47, 4.44, 8.57], "Si95": [5.99, -0.18, 8.91], "Si96": [4.7, 8.15, 3.91], "Si97": [9.28, 6.15, 6.92], "Si98": [3.75, 7.59, 6.74], "Si99": [-0.37, 5.43, 8.9], "Si100": [9.73, 3.69, 2.53], "Si101": [0.83, 0.6, 2.14], "Si102": [4.27, 1.99, 10.14], "Si103": [7.25, 6.03, -0.09], "Si104": [7.87, 10.96, 6.2], "Si105": [8.8, 8.56, 1.0], "Si106": [10.65, 4.21, 11.17], "Si107": [7.23, 10.04, 3.3], "Si108": [2.95, 3.27, 5.77], "Co109": [6.32, 8.65, 6.77]}}, "gap_in_hse06_ev": 7.45, "gap_in_r2scan_ev": 6.3, "levels": [{"charges": "+2/+1", "above_valence_edge_in_hse06_ev": 2.24, "below_conduction_edge_in_hse06_ev": 5.21, "above_valence_edge_in_r2scan_ev": 1.2}, {"charges": "+1/0", "above_valence_edge_in_hse06_ev": 5.73, "below_conduction_edge_in_hse06_ev": 1.72, "above_valence_edge_in_r2scan_ev": 4.69}], "vertical_levels": [{"from_charge": "+2", "to_charge": "+1", "above_valence_edge_in_hse06_ev": 3.53, "below_conduction_edge_in_hse06_ev": 3.92}, {"from_charge": "+1", "to_charge": "+2", "above_valence_edge_in_hse06_ev": 1.21, "below_conduction_edge_in_hse06_ev": 6.24}, {"from_charge": "+1", "to_charge": "0", "above_valence_edge_in_hse06_ev": 7.07, "below_conduction_edge_in_hse06_ev": 0.38}, {"from_charge": "0", "to_charge": "+1", "above_valence_edge_in_hse06_ev": 2.82, "below_conduction_edge_in_hse06_ev": 4.63}], "u_by_charge_in_hse06_ev": {"+1": 3.49}, "states_in_hse06": [{"charge": "+2", "unpaired_electrons": 3, "carriers": "on or beside the defect", "lowest_of_the_charges_tried_at_fermi_levels": "below 2.24 eV", "formation_energy_in_r2scan_ev": -1.58, "correction_included_in_hse06_ev": 2.09, "bonds_of_the_added_Co": "O at 2.02, O at 2.07, O at 2.08, O at 2.25 Å", "atoms_with_most_spin": [{"atom": "Co109", "spin": 2.79}], "unpaired_electrons_tried_in_either_method": [1, 3], "starts": {"HSE06": 1, "r²SCAN": 17}, "largest_force_ev_per_angstrom": 0.044, "relaxed_positions_of_atoms_that_moved_over_0.15_angstrom": {"O4": [4.88, 6.67, 7.65], "O10": [4.87, 6.43, 3.45], "O44": [8.61, 6.19, 5.42], "O51": [5.14, 3.9, 2.64], "O56": [8.75, 0.56, 0.99], "O57": [3.43, 8.52, 3.16], "O60": [3.15, 8.69, 7.55], "O62": [4.91, 7.9, 5.51], "O63": [6.44, 5.06, 4.81], "O68": [7.84, 5.79, 7.7], "O72": [6.8, 2.29, 1.5], "Si96": [4.8, 8.02, 3.81], "Co109": [6.41, 6.45, 6.35]}}, {"charge": "+1", "unpaired_electrons": 2, "carriers": "on or beside the defect", "lowest_of_the_charges_tried_at_fermi_levels": "above 2.24 eV and below 5.73 eV", "formation_energy_in_r2scan_ev": -0.37, "correction_included_in_hse06_ev": 0.6, "bonds_of_the_added_Co": "O at 2.06, O at 2.07 Å", "atoms_with_most_spin": [{"atom": "Co109", "spin": 1.96}], "other_minima": [{"uncorrected_energy_over_this_in_hse06_ev": 0.25, "unpaired_electrons": 2}], "unpaired_electrons_tried_in_either_method": [0, 2, 4], "starts": {"HSE06": 2, "r²SCAN": 23}, "largest_force_ev_per_angstrom": 0.032, "relaxed_positions_of_atoms_that_moved_over_0.15_angstrom": {"O42": [8.51, 3.61, 5.48], "O59": [8.18, 9.03, 2.48], "Co109": [8.77, 8.19, 4.98]}}, {"charge": "0", "unpaired_electrons": 3, "carriers": "on or beside the defect", "lowest_of_the_charges_tried_at_fermi_levels": "above 5.73 eV", "formation_energy_in_r2scan_ev": 4.32, "bonds_of_the_added_Co": "O at 2.34, O at 2.35, Si at 2.40 Å", "atoms_with_most_spin": [{"atom": "Co109", "spin": 2.51}, {"atom": "Si96", "spin": 0.14, "from_the_added_atom_angstrom": 2.4, "bonds": "O at 1.67, O at 1.68, O at 1.75, O at 1.80, Co at 2.40 Å"}, {"atom": "O30", "spin": 0.12, "from_the_added_atom_angstrom": 2.5, "bonds": "Si at 1.59, Si at 1.80 Å"}], "other_minima": [{"uncorrected_energy_over_this_in_hse06_ev": 0.21, "unpaired_electrons": 3}], "unpaired_electrons_tried_in_either_method": [1, 3], "starts": {"HSE06": 2, "r²SCAN": 24}, "largest_force_ev_per_angstrom": 0.042, "relaxed_positions_of_atoms_that_moved_over_0.15_angstrom": {"O10": [4.45, 6.36, 3.88], "O16": [8.39, 9.69, -0.04], "O20": [1.65, 10.75, 5.42], "O30": [5.73, 9.57, 3.47], "O35": [4.07, 3.86, 4.88], "O44": [8.57, 6.18, 5.37], "O56": [8.66, 0.87, 0.78], "O57": [3.67, 8.48, 2.88], "O59": [8.1, 9.1, 2.51], "O61": [7.36, 0.29, 3.02], "O63": [6.46, 4.8, 4.4], "O69": [1.53, 7.4, 3.91], "Si88": [7.94, 1.49, 2.08], "Si96": [4.9, 8.05, 3.94], "Si107": [7.17, 10.23, 3.28], "Co109": [7.26, 7.77, 4.25]}}], "notes_on_the_results": {"warnings": ["HSE06 often shares a hole between two O in silica, as at five of our six sites of Al there, where spin resonance finds it on one."]}}